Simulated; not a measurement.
{"formula": "VWMn4", "space_group": "F-43m", "property": "a calculation that gave no result", "of": {"calculation": "magnetocrystalline anisotropy", "settings": {"functional": "r2SCAN", "self-consistent": false}}, "method": {"name": "magnetocrystalline anisotropy, for the crystal as relaxed in r²SCAN", "program": "dft"}, "notes": ["The remaining notes are on the crystal's structure and ground state.", "r²SCAN can give a metal moments that are too large, or that the real one lacks, and can choose the wrong order."], "caution": "The crystal's structure or ground state is in some doubt; see the notes after the results.", "structure": {"cell": {"a": 6.73}, "sites": [["V", "4a", 0, 0, 0], ["W", "4c", 0.25, 0.25, 0.25], ["Mn", "16e", 0.6255, 0.6255, 0.6255]], "relaxed_in": "r²SCAN", "starting_structure": "a calculated one from the Alexandria database"}, "ground_state": {"method": "r²SCAN", "program": "dft", "energy_above_hull_meV_per_atom": 222, "magnetic_order": "ferrimagnetic", "kind_of_order_is_decided_in_this_method": false}, "notes_on_the_results": {"notes": ["The anisotropy is not settled, since spin–orbit coupling cants the spins or mixes the levels too strongly for second variation to hold. Second variation gives K = 5391992.26 MJ/m³, which isn't given as a value. Spin–orbit coupling is added to the collinear state by second variation. In r²SCAN the spin moments within atomic spheres are V 0.88; W −0.05; Mn 2.17 and −2.10 μB. The net spin moment gives μ₀M = 0.16 T. The magnetic atoms are taken to be those of V and Mn. The finest k-mesh has 4,096 points, with 54 empty bands and a smearing of 0.1 eV.", "The remaining notes are on the crystal's structure and ground state.", "The magnetic order is undecided, since the lowest states are too close to rank with confidence.", "In its magnetic order, a distortion strains the crystal by up to 2.0% and shifts atoms by up to 0.04 Å, which is averaged out in the structure that is given."]}, "run_times": {"this_calculation": ["r²SCAN single point with force-theorem magnetic anisotropy (6 atoms, 8×8×8 k-mesh, spin-polarised): 2.3 min on 4 vCPUs (Intel Xeon).", "r²SCAN single point with force-theorem magnetic anisotropy (6 atoms, 8×8×8 k-mesh, 16×16×16 k-mesh for the non-self-consistent bands, spin-polarised): 66 s on 16 vCPUs (AMD EPYC).", "pymatgen, Ewald sums of magnetic dipoles: 1 s on 4 vCPUs (AMD EPYC).", "Together these used 27 vCPU-minutes."]}}